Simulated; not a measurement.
{"formula": "C4H11NO6P2", "space_group": "P-1", "property": "Bader charges", "method": {"name": "r²SCAN+rVV10, with Bader's analysis of the density", "program": "our DFT code", "known_error": "In our tests on over 100 crystals, our DFT code's and VASP's mean charges of an element differed by 0.01 e in the median, and by about 0.3 e at most, in perchlorates, where our DFT code's match a calculation with all the electrons."}, "notes": ["Sites are numbered by element in the order of the structure's list, and are given only where an element's atoms differ by 0.05 e or more.", "A Bader charge is not an oxidation state: in a salt it's usually smaller, and in an alloy it also counts how the atoms share the space.", "Our own script averages the atoms' charges, and gives any maximum of the density on a bond between two like atoms of a non-metal or metalloid to those atoms.", "The remaining notes are on the crystal's structure and ground state.", "In a crystal of molecules, the gap in r²SCAN+rVV10 was typically 35 to 45% narrower than by G₀W₀ in our tests."], "values": {"mean_charges_e": {"C": -0.16, "H": 0.31, "P": 3.66, "O": -1.5, "N": -1.1}, "charges_of_unlike_sites_e": {"C1": 0.27, "C2": -0.91, "C3": 0.01, "C4": 0.0, "H1": 0.08, "H2": 0.52, "H3": 0.51, "H4": 0.69, "H5": 0.07, "H6": 0.05, "H7": 0.07, "H8": 0.68, "H9": 0.67, "H10": 0.07, "H11": 0.03, "O1": -1.53, "O2": -1.49, "O3": -1.53, "O4": -1.53, "O5": -1.48, "O6": -1.47}, "mean_basin_volumes_Å3": {"C": 8.8, "H": 4.2, "P": 3.4, "O": 16.9, "N": 10.5}}, "structure": {"cell": {"a": 6.648, "b": 7.637, "c": 8.493, "alpha": 78.93, "beta": 86.07, "gamma": 72.78}, "sites": [["C", "2i", 0.0846, 0.0957, 0.2417], ["C", "2i", 0.2482, 0.3319, 0.2742], ["C", "2i", 0.2782, 0.0739, 0.1335], ["C", "2i", 0.4108, 0.168, 0.2092], ["H", "2i", 0.0529, 0.9208, 0.8095], ["H", "2i", 0.0469, 0.6231, 0.8362], ["H", "2i", 0.0567, 0.6723, 0.6384], ["H", "2i", 0.0862, 0.2505, 0.6778], ["H", "2i", 0.1186, 0.0058, 0.3588], ["H", "2i", 0.2324, 0.1458, 0.0115], ["H", "2i", 0.3599, 0.9277, 0.133], ["H", "2i", 0.3722, 0.6626, 0.4976], ["H", "2i", 0.4321, 0.4512, 0.8781], ["H", "2i", 0.5028, 0.0701, 0.3071], ["H", "2i", 0.479, 0.7816, 0.8755], ["P", "2i", 0.233, 0.5598, 0.1469], ["P", "2i", 0.3028, 0.3364, 0.4833], ["O", "2i", 0.0398, 0.7033, 0.19], ["O", "2i", 0.1921, 0.2014, 0.5856], ["O", "2i", 0.2326, 0.5314, 0.5171], ["O", "2i", 0.24, 0.5319, 0.9744], ["O", "2i", 0.4386, 0.6005, 0.1895], ["O", "2i", 0.4552, 0.7547, 0.4982], ["N", "2i", 0.0386, 0.2937, 0.2641]], "relaxed_in": "r²SCAN+rVV10", "starting_structure": "a measured one from the Crystallography Open Database"}, "ground_state": {"method": "r²SCAN+rVV10", "program": "our DFT code", "energy_above_hull_meV_per_atom": 91, "magnetic_order": "none"}, "run_times": {"this_property": ["Our DFT code, r²SCAN+rVV10 single point with Bader charges (48 atoms, 100 k-points): 22 s on 16 vCPUs (AMD EPYC)."]}}